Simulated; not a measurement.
{"series": "Ti(CH3CH(CH2)O)*, on the clean faces of conductors", "what_changes": "the face", "about": "These values are gathered from the members' own records, and the series may have further members that aren't given here. A pair of members is compared in the methods that have both. The methods disagree on it if two put it in opposite orders, each by more than any stated margin, and it's otherwise too close to tell if one is within that margin. Signs are counted likewise. A percentage is null where the mean size is within the margin. Agreement between methods doesn't show that they're right.", "quantities": [{"quantity": "the energy of Ti(solid) + 3 CH4(g) + H2O(g) → Ti(CH3CH(CH2)O)* + 4 H2(g), in eV", "methods_and_checks": ["Plane-wave PAW DFT. rev-vdW-DF2 made the structures and vibrations, from starts that learned potentials proposed, and r²SCAN+rVV10, optB88-vdW and RPBE are single points on those structures. optB88-vdW is close kin to rev-vdW-DF2, so their agreement shows little, and RPBE has no dispersion, so it binds large fragments too weakly. A star marks what is adsorbed. Each fragment is alone in its cell on a clean face, where a film that grows is crowded and rough. Energies are electronic, with no zero-point energy unless they say so. Against 9 binding energies of H, O and small molecules on Ru, Rh and Ir, derived from measurements, the mean absolute error was 0.33 eV (29% of the mean size) in rev-vdW-DF2, 0.49 (43%) in r²SCAN+rVV10, 0.33 (29%) in optB88-vdW and 0.29 (25%) in RPBE. In rev-vdW-DF2, all of them were too strong. RPBE's error is mostly that of NH₃ and two alkanes, which it binds too weakly or not at all. In rev-vdW-DF2, 7 differences between them of over 0.2 eV (0.61 on average) were 25% off, and 100% had the right sign. So rev-vdW-DF2 missed our pass mark (0.2 eV and 25%, with differences under 50% off and 85% right in sign). Trends between faces are barely tested. No measured case had a halogen, a precursor or a large ligand, or was on Mo or a compound. In all 26 whole reactions that were checked against tabulated enthalpies (of metal halides, carbonyls and RuO₄), all four methods put the way from the gaseous precursor to the film too far uphill, by a mean 1.6 to 1.9 eV a molecule (47% to 57% of the mean size). Their spread doesn't show this error, and how it's shared among the steps is unknown."], "members": [{"member": "C54-TiSi₂(131)", "rev-vdW-DF2": 0.44, "r²SCAN+rVV10": 0.46, "optB88-vdW": 0.26, "RPBE": 1.55}, {"member": "Ti₅Si₃(0001)", "note": "It has no spin in r²SCAN+rVV10, which would make the slab a stronger magnet. Its energy includes rev-vdW-DF2's change with spin less the clean slab's, of -0.09 eV.", "rev-vdW-DF2": -0.42, "r²SCAN+rVV10": -0.26, "optB88-vdW": -0.45, "RPBE": 1.18}], "agreement": {"margin": 0.05, "all methods but RPBE": {"on_each_member's_sign": {"agree": 2, "disagree": 0}, "on_each_pair's_order": {"agree": 1, "disagree": 0}}, "all methods": {"on_each_member's_sign": {"agree": 1, "disagree": 1}, "on_each_pair's_order": {"agree": 1, "disagree": 0}}, "r²SCAN+rVV10 against rev-vdW-DF2": {"on_each_member's_sign": {"agree": 2, "disagree": 0}, "on_each_pair's_order": {"agree": 1, "disagree": 0}, "mean_difference": 0.09, "mean_absolute_difference_as_percent_of_the_mean_size": 20.9, "mean_absolute_difference_in_changes_between_members_as_percent_of_their_mean_size": 16.3}, "optB88-vdW against rev-vdW-DF2": {"on_each_member's_sign": {"agree": 2, "disagree": 0}, "on_each_pair's_order": {"agree": 1, "disagree": 0}, "mean_difference": -0.105, "mean_absolute_difference_as_percent_of_the_mean_size": 24.4, "mean_absolute_difference_in_changes_between_members_as_percent_of_their_mean_size": 17.4}, "RPBE against rev-vdW-DF2": {"on_each_member's_sign": {"agree": 1, "disagree": 1}, "on_each_pair's_order": {"agree": 1, "disagree": 0}, "mean_difference": 1.35, "mean_absolute_difference_as_percent_of_the_mean_size": 315.1, "mean_absolute_difference_in_changes_between_members_as_percent_of_their_mean_size": 57.0}}}]}